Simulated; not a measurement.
{"formula": "V2O5", "space_group": "C2/m", "property": "point defect", "of": {"defect": "interstitial H"}, "method": {"name": "HSE06 supercell at one k-point, with the atoms held where r²SCAN+rVV10 left them after a search in PBEsol, and corrected for its size", "program": "VASP 6.6.1, with our DFT code for the band gap and the permittivities, and pydefect 0.10.1 for the correction", "known_error": "This sort of defect wasn't checked systematically, but donors' levels deeper than 0.1 eV were 0.3 eV from measured ones on average, and anion vacancies' 0.5 eV."}, "notes": ["Charges from +1 to −1 were calculated, in a supercell of 70 atoms whose images lie 10.4 Å apart. There, at one mean-value k-point, away from Γ, VASP relaxed ten defect structures with PBEsol, and then, with r²SCAN+rVV10, the best at each charge that the defect held. A relaxation stops, often at its first step in the second functional, once it is predicted to gain under 4 meV more in the first or 8 meV in the second, and that gain is counted. One that runs out of steps may have up to 50 meV left. The size correction (after Kumagai and Oba) uses a static permittivity of 5 to 25 by axis.", "Only its likeliest places were calculated, so a lower one may have been missed. Only the nearest neighbours are listed, so longer bonds may be left out.", "In such a compound of V, HSE06's gap may be too wide as well as too narrow, and the levels' depths err with it.", "The remaining notes are on the crystal's structure and ground state.", "The gap in r²SCAN+rVV10 is typically 20 to 30% too narrow, by our tests."], "caution": "Some of these results are doubtful; see the notes after them.", "structure": {"cell": {"a": 11.509, "b": 3.539, "c": 4.241, "beta": 90.38}, "sites": [["V", "4i", 0.1483, 0, 0.1091], ["O", "2a", 0, 0, 0], ["O", "4i", 0.1467, 0, 0.4811], ["O", "4i", 0.3186, 0, 0.9988]], "relaxed_in": "r²SCAN+rVV10", "starting_structure": "a calculated one from the Materials Project"}, "values": {"host_band_gap_eV": 3.14, "stable_charges": [1, 0], "transition_levels": [{"charges": "+1/0", "above_valence_band_eV": 2.36, "below_conduction_band_eV": 0.78}]}, "ground_state": {"method": "r²SCAN+rVV10", "program": "our DFT code", "energy_above_hull_meV_per_atom": 15, "magnetic_order": "none"}, "notes_on_the_results": {"notes": ["VASP then ran HSE06 on three of the defect's structures and on the perfect cell, with the atoms held. Those are the states that were stable in r²SCAN or might become so, and the hybrid hasn't tested any other charge. The valence-band top is the perfect cell's highest level, moved by r²SCAN's step from its k-point to the true top, and the gap of 3.1 eV is HSE06's by our DFT code.", "As the Fermi level rises through the gap, the defect's charge goes from +1 to 0. (+1/0) lies 2.36 eV above the valence-band top and 0.78 eV below the conduction-band bottom. No negative state was found to be stable in the gap.", "Counting from the valence-band top, the study from r²SCAN+rVV10's energies, in the same gap, has (+1/0) at 2.35 eV.", "At a charge of +1, it has 1 O at 1.04 Å. At a charge of 0, with one unpaired electron and 65% of the atoms' spin on two V, it has 1 O at 1.04 Å.", "At a charge of 0, HSE06 leaves a force of 1.4 eV/Å, net of any in the perfect cell, on an atom, so that state might gain up to some tenths of an eV by relaxing.", "The remaining notes are on the crystal's structure and ground state.", "The crystal's relaxation began in space group P-1 with 14 atoms in the primitive cell, and ended within 0.03 Å of the higher symmetry of space group C2/m.", "The crystal lies 15 meV per atom above another structure of this formula, one from our own calculations in space group P4/n."]}, "run_times": {"this_property": ["Our DFT code, r²SCAN single point, 2 runs (7 atoms): 4 s (120 k-points) and 8 s (480 k-points) on 4 vCPUs (AMD EPYC).", "Our DFT code, r²SCAN single point with band energies, 3 runs (7 atoms): from 4 s (192 k-points, bands at 4 k-points) to 7 s (120 k-points, bands at 165 k-points) on 4 vCPUs, summing to 16 s.", "Our DFT code, HSE06 single point with band energies (7 atoms, 120 k-points, bands at 3 k-points): 30 s on 16 vCPUs (AMD EPYC).", "Our DFT code, r²SCAN DFPT Γ-point phonons, permittivity and Born charges with their ground state (7 atoms, 200 k-points, further k-points of its own for the field's response): 40 s on 4 vCPUs (Intel Xeon 6975P-C).", "pydefect, finite-size charge corrections, 18 runs: 2 to 3 s each on 4 vCPUs (AMD EPYC), summing to 51 s.", "Its runs, timed or not, include those on the perfect crystal, and the semilocal search for the defect's structures."]}}